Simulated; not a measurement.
{"formula": "ZnGa2Se4", "space_group": "I-4", "property": "relaxed structure and ground state", "method": {"name": "PBE", "program": "VASP 6.6.1", "in_general": "The crystal is relaxed with density functional theory in VASP, a plane-wave PAW code, using PBE, a GGA functional, with spin. DFT starts from a learned potential's guess (PET-MAD or PET-OMat) where that lies near the starting structure, and from the starting structure too where the guess goes far. A few collinear magnetic orders are tried wherever a moment survives, and the relaxation keeps the starting symmetry unless such an order lowers it. All this is at 0 K, for perfectly ordered crystals, without zero-point energy, spin–orbit coupling, a Hubbard U or long-range dispersion forces. VASP gives the energies, forces and stresses, and our own optimiser moves the atoms and the cell, with the stress corrected for the finite cutoff."}, "values": {"volume_Å3_per_atom": 25.12, "density_g_per_cm3": 4.92, "formation_energy_eV_per_atom": -0.644, "band_gap_eV": 1.37, "least_direct_gap_eV": 1.37, "magnetic_order": "none"}, "structure": {"cell": {"a": 5.635, "c": 11.076}, "sites": [["Zn", "2a", 0, 0, 0], ["Ga", "2b", 0, 0, 0.5], ["Ga", "2c", 0, 0.5, 0.25], ["Se", "8g", 0.2354, 0.2583, 0.6327]], "relaxed_in": "PBE", "starting_structure": "a calculated one from the Materials Project", "before_relaxation": {"space_group": "I-4", "cell": {"a": 5.561, "c": 10.953}, "sites": [["Zn", "2a", 0, 0, 0], ["Ga", "2b", 0, 0, 0.5], ["Ga", "2c", 0, 0.5, 0.25], ["Se", "8g", 0.2357, 0.2572, 0.6322]]}}, "notes_on_the_results": {"notes": ["Relaxed ZnGa₂Se₄: space group I-4, 7 atoms in the primitive cell, 25.12 Å³ per atom, 4.92 g/cm³", "Neighbours: Zn has 4 Se at 2.50 Å [ZnSe₄ tetrahedron]. Ga1 has 4 Se at 2.46 Å [GaSe₄ tetrahedron]. Ga2 has 4 Se at 2.46 Å [GaSe₄ tetrahedron, angles 106 to 116°]. Se has 2 Ga at 2.46 Å and 1 Zn at 2.50 Å. The shortest Zn–Ga distance is 3.95 Å and Ga–Ga 3.95 Å.", "Formation energy: −0.644 eV per atom, from hcp Zn (space group P6_3/mmc), α-Ga (space group Cmce) and trigonal Se (space group P3_121).", "Magnetism: no moments survive from a start with parallel spins.", "Band gap (PBE): 1.37 eV, direct, at Γ."]}, "run_times": {"this_calculation": ["VASP, PBE single point, 2 runs (7 atoms): 16 s (32 k-points, spin-polarised, light settings) and 22 s (128 k-points) on 16 vCPUs (Intel Xeon).", "The learned potential PET-OMat, finite-difference Hessian to precondition DFT's relaxation (7 atoms): 8 s on 4 vCPUs (AMD EPYC).", "VASP, PBE relaxation (7 atoms, 32 k-points, 3 steps): 28 s on 16 vCPUs (Intel Xeon).", "VASP, PBE single point with band energies (7 atoms, 4×4×4 k-mesh, bands at 52 k-points): 45 s on 16 vCPUs (Intel Xeon).", "Together these used 30 vCPU-minutes."]}}